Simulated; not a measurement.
{"formula": "RaPtO3", "space_group": "P6_3mc", "property": "refractive index and optical absorption", "method": {"name": "r²SCAN by independent particles, moved to HSE06's gap, without excitons, local fields, phonons or spin–orbit coupling", "program": "dft", "known_error": "In our tests on 54 crystals with direct gaps over 1.2 eV, it missed the refractive index measured below the gap by 3% on average, while Abbe numbers were about a quarter too high, and absorption near the edge was often only half the measured."}, "notes": ["If p, d or f levels of Pt form a band edge, spin–orbit coupling mixes them, which can brighten a weak or forbidden transition, though not one that parity forbids.", "If this gap lies between the filled and the empty d levels of Pt, excitations within that shell can absorb light far below it.", "The onsets share the error of HSE06's gap. We have no test on such crystals, and in our tests on nine compounds of Pd, Pt or Ir without moments, none an oxide, fluoride or chloride, HSE06 missed the measured gap by 0.3 eV on average, either way.", "The remaining notes are on the crystal's structure and ground state.", "Nearly all the compounds of Ra from which the hull is built are copies of like elements' compounds, so a missing competing phase is likelier than usual.", "In our tests on compounds of Rh, Ir, Pd, Pt or Au with oxygen or a halogen, the gap in r²SCAN was typically 30 to 50% narrower than HSE06's, which may itself be too wide.", "With spin–orbit coupling a gap in r²SCAN is usually too narrow, so it needn't be nearer the real one than the gap without."], "caution": "Some of these results are doubtful; see the notes after them.", "values": {"refractive_index_at_long_wavelengths": 2.17, "electronic_permittivity": 4.71, "refractive_index_at_589_nm": 2.23, "refractive_index_at_589_nm_by_polarisation": {"across c": 2.13, "along c": 2.43}, "birefringence_at_long_wavelengths": 0.265, "birefringence_at_589_nm": 0.292, "abbe_number": 25, "onset_of_direct_absorption_at_1_per_μm_eV": 4.13, "onset_above_band_gap_eV": 0.45, "onset_of_direct_absorption_at_10_per_μm_eV": 4.56, "direct_absorption_at_589_nm_per_μm": 0, "efficiency_of_an_ideal_solar_cell_0.5_μm_thick_by_direct_absorption_percent": 0.0}, "structure": {"cell": {"a": 5.837, "c": 5.558}, "sites": [["Ra", "2b", "1/3", "2/3", 0], ["Pt", "2a", 0, 0, 0.1377], ["O", "6c", 0.1472, 0.8528, 0.3866]], "relaxed_in": "r²SCAN", "starting_structure": "a guess, made by putting other elements into another crystal's structure, with its cell estimated from like compounds, by learned potentials and a fit to DFT's volumes"}, "ground_state": {"method": "r²SCAN", "program": "dft", "energy_above_hull_meV_per_atom": 0, "magnetic_order": "none"}, "notes_on_the_results": {"notes": ["Every transition is moved up by 1.36 eV, which makes the least direct gap 3.76 eV, as in HSE06. The band gap in HSE06 is 3.68 eV, and without phonons nothing is absorbed between the two.", "The transition across r²SCAN's least direct gap, at M, is forbidden or nearly so: its Kane energy 2|p|²/m is under 0.01 eV. The first transition at that point whose mean Kane energy is 1 eV or more lies 2.26 eV higher.", "Direct absorption that is under 1 per μm, but can still matter in a thick piece, begins at the least direct gap of 3.76 eV.", "Up to 11 eV, the mean ε₂, smoothed by 0.1 eV, has peaks of 2.6 at 4.8 eV, 14 at 6.1 eV, 5.0 at 8.9 eV and 3.1 at 10.2 eV.", "Spin–orbit coupling, which is left out, narrows the least direct gap by 0.17 eV, and may move the onsets by as much."]}, "run_times": {"this_property": ["HSE06 single point with band energies (10 atoms, 4×4×4 k-mesh, bands at 4 k-points): 41 s on 16 vCPUs (Intel Xeon).", "r²SCAN single point with independent-particle optics, 2 runs (10 atoms, 5×5×5 k-mesh): 19 s (1 k-point for the optics, 36 empty bands) and 6.8 min (54 empty bands, k·p interpolation between the k-points) on 4 vCPUs (Intel Xeon).", "Together these used 39 vCPU-minutes."]}}